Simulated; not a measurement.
{"formula": "HfS2", "space_group": "R-3m", "property": "point defect", "of": {"defect": "Zr on Hf's site"}, "method": {"name": "r²SCAN+rVV10 supercell at one k-point, searched from several starting structures in PBEsol, corrected for its size, and set against HSE06's band edges", "program": "VASP 6.6.1, with our DFT code for the band edges and the permittivity, and pydefect 0.10.1 for the correction", "known_error": "This sort of defect wasn't checked systematically, but donors' levels deeper than 0.1 eV were 0.4 eV from measured ones on average, and anion vacancies' 0.6 eV; formation energies were 0.5 eV off for Schottky and Frenkel pairs, nearly all in halides, and a like calculation of neutral oxygen vacancies was 0.8 eV off."}, "notes": ["Charges from +2 to −2 were calculated, in a supercell of 48 atoms whose images lie 10.3 Å apart. There, at one mean-value k-point, away from Γ, VASP relaxed 14 defect structures with PBEsol, and then, with r²SCAN+rVV10, the best at each charge that the defect held. A relaxation stops, often at its first step in the second functional, once it is predicted to gain under 4 meV more in the first or 8 meV in the second, and that gain is counted. One that runs out of steps may have up to 50 meV left. The size correction (after Kumagai and Oba) uses a static permittivity of 5 to 36 by axis.", "Where Zr has a partly filled d or f shell, its levels are less sure, since r²SCAN misplaces such a shell.", "An electron that might trap itself beside it wasn't sought. Only the nearest neighbours are listed, so longer bonds may be left out.", "The remaining notes are on the crystal's structure and ground state.", "The gap in r²SCAN+rVV10 is typically 20 to 30% too narrow, by our tests."], "caution": "Some of these results are doubtful; see the notes after them.", "structure": {"cell": {"a": 3.633, "c": 18.021}, "sites": [["Hf", "3a", 0, 0, 0], ["S", "6c", 0, 0, 0.2536]], "relaxed_in": "r²SCAN+rVV10", "starting_structure": "a calculated one from the Alexandria database"}, "values": {"host_band_gap_eV": 1.78, "stable_charges": [0], "transition_levels": [], "formation_energy_with_fermi_level_at_valence_band_top_eV": {"0": 0.11}, "formation_energy_with_fermi_level_in_mid_gap_eV": 0.11, "growth_for_these_energies": {"favours_the_defect": "most", "chemical_potentials_from_elements_at_0_K_eV": {"Zr": -4.76, "Hf": -4.74}, "in_equilibrium_with": ["solid Hf₂ZrS₆ from our own calculations"]}}, "ground_state": {"method": "r²SCAN+rVV10", "program": "our DFT code", "energy_above_hull_meV_per_atom": 7, "magnetic_order": "none"}, "notes_on_the_results": {"notes": ["Aligned by the mean electrostatic potential, HSE06's valence-band top lies 0.31 eV below r²SCAN+rVV10's, and its conduction-band bottom 0.18 eV above r²SCAN+rVV10's, whose gap is 1.28 eV with the supercell's settings. These values leave out spin–orbit coupling, which hardly changes the ground state's gap. Unless it is said below, a deep level stays put while those edges move, so its depth changes by that edge's shift.", "The defect is neutral at every Fermi level, with no level in the gap.", "At a charge of 0, it has 6 S at 2.56 Å, where Hf had 6 S at 2.54 Å.", "With the Fermi level at the valence-band top, the formation energy is 1.18 eV at a charge of +2. By these runs that charge is never stable, and in a larger cell the defect may not keep it.", "The remaining notes are on the crystal's structure and ground state.", "The crystal lies 7 meV per atom above another structure of this formula, in space group P-3m1."]}, "run_times": {"this_property": ["Our DFT code, r²SCAN single point, 2 runs (3 atoms): 3 s (196 k-points) and 4 s (500 k-points) on 4 vCPUs (AMD EPYC).", "Our DFT code, r²SCAN single point with band energies, 3 runs (3 atoms): from 5 s (196 k-points, bands at 16 k-points) to 6 s (196 k-points, bands at 99 k-points) on 4 vCPUs (AMD EPYC), summing to 16 s.", "Our DFT code, HSE06 single point with band energies (3 atoms, 256 k-points, bands at 3 k-points): 31 s on 16 vCPUs (AMD EPYC).", "Our DFT code, r²SCAN DFPT Γ-point phonons, permittivity and Born charges with their ground state (3 atoms, 242 k-points, further k-points of its own for the field's response): 21 s on 4 vCPUs (AMD EPYC).", "pydefect, finite-size charge corrections, 16 runs: 2 to 3 s each on 4 vCPUs, summing to 34 s.", "Its runs, timed or not, include those on the perfect crystal, and any on an element, but not those behind its hull of competing phases."]}}